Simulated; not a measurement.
{"title": "Selective deposition: binding and first reactions of HfCpCl₃ [trichloro(cyclopentadienyl)hafnium] on bare cubic TaN(100), distorted", "notation": "A star marks what is bound to the surface. Cp is cyclopentadienyl.", "series": [{"series": "Selective deposition: HfCpCl₃ [trichloro(cyclopentadienyl)hafnium] on each surface", "what_changes": "the surface"}, {"series": "Selective deposition: each precursor on bare cubic TaN(100), distorted", "what_changes": "the precursor"}], "method": {"slab": "The slab was cut from the bulk crystal, with 3 atomic layers. The lowest is held at the bulk's places. The best arrangements from annealing with the learned potential PET-MAD-S were at most 0.01 eV lower in DFT. For this record DFT relaxed all but the 32 held atoms of the slab's 96 (Ta₄₈N₄₈), in a periodic cell of 12.41 by 12.41 Å at 90° (1.54 nm²) that is 25 Å high.", "dft": "Plane-wave PAW DFT, with a cutoff of 510 eV (around which the plane waves fade out), a 3×3 mesh of k-points centred on Γ, Gaussian smearing of 0.2 eV and a dipole correction. Each gas is one molecule in a box, at the same cutoff. Structures were converged on r²SCAN+rVV10's own forces, to 0.03 eV/Å unless a doubt says otherwise, by our optimiser, in which a learned potential only chooses the next point. Each energy is then a single point with a search for lower electronic states, magnetic ones included. The values in optB88-vdW, rev-vdW-DF2 and RPBE are such single points on r²SCAN+rVV10's structures, and not those methods' own minima or saddles. RPBE has no dispersion term, so can put a state that dispersion binds, as it does a large adsorbed molecule, far too high.", "search_for_poses": "Poses of the whole molecule were proposed by the learned potential PET-MAD-S 1.6.0 and another learned potential, from 240 starts and by brief heating. DFT relaxed 6 of the lowest. The bound state is the lowest that stayed whole, of those and of the reactions' own starts, and a lower one may exist.", "search_for_reactions": "The sorts of reaction were chosen by rule, from the molecule's groups and the face's sites. Each was searched with the potential PET-MAD (PET-MAD-S 1.6, learned from r²SCAN without spin), with D3(BJ) added, from many docked starts at a few sites of each kind and from the lowest poses, by climbing from half-made bonds and by driving them. It would flatten this face, so its forces on the face's atoms were shifted to vanish at DFT's structure. DFT followed the likeliest paths of the likeliest sorts, going by their tops and by how firmly their products are held. A product is its own path's, and a lower one may lie at another site. A saddle has a negative curvature in DFT, and was followed down on both sides. No barrier was searched for between the gas, the bound state and a path's own start. A lower path, or another reaction altogether, may exist.", "warnings": "The optimiser's points go through the program's interface for dynamics, which can warn of a trajectory's energy whenever the search jumps to an unrelated structure. A real change of electronic state at a given structure shows against its single point, and is then listed as a doubt.", "states": "All of these are r²SCAN+rVV10's, unless a key names another method. An atom's number is its place in the cell, and a bonded neighbour is any atom within about 1.3 times the sum of the covalent radii, which at a saddle can be a mere contact. Energies count from the surface before the step, with any arriving gas far away. An imaginary wavenumber is from DFT's curvature along a direction that the optimiser's model gave, so its size is a lower limit. Atoms' moments are Hirshfeld's. Where a molecule has no bound empty level, its LUMO is a state of its box. A d band's centre is taken from 10 eV below the Fermi level to 5 eV above. The dipole is the whole cell's, and is positive where its positive end is on top. Lists of vibrations hold the other atoms still, and so can give a smaller imaginary one. Positions are those of the molecule and the atoms that hold it, with the vacuum along +z."}, "known_errors": ["This method's transition states missed our check against measurements: r²SCAN+rVV10 put 18 of 19, mostly of small molecules on silicon and metals, lower against the gas than experiments do, and was off by 0.38 eV on average (76% of their mean size, or 3.7 decades in a rate at 250 °C), and rev-vdW-DF2 by 0.30 eV (59%). A second check judged r²SCAN+rVV10's mean errors by pass marks that we fixed beforehand. Its measurements are mostly of small molecules, and its desorptions mostly of weakly bound ones, near 200 K. The 55 free-energy barriers to desorption from metals were 22% off, mostly too high, which passes, but is no better than guessing one value for all (rev-vdW-DF2 was 30% off, mostly too low, and misses). Without Au and Ag r²SCAN+rVV10's error is 32%, which would miss. The 31 on bare oxides and graphite were 18% off, which passes (rev-vdW-DF2 was 29% off, and misses). The 20 prefactors of desorption were 1.5 decades off, mostly too high, which only just passes, but is no better than guessing one value for all. The 16 free-energy barriers to a first reaction on metals were 26% off, mostly too low, which misses (rev-vdW-DF2 was 26% off, mostly too low, and misses). The 14 free-energy barriers to a layer's decomposition on metals were 51% off, mostly too high, which misses, and is no better than guessing one value for all (rev-vdW-DF2 was 50% off, and misses). The worst was four times too high, in a perfect layer that left its fragments no free site, and 3 more layers gave no value. The 10 chances that a precursor reacts at a collision were 4.2 decades off, too high in 8, which misses, and is no better than guessing one value for all (rev-vdW-DF2 was 4.0 decades off, too high in 8, and misses). About half of those references are our estimates from the dose that saturates a face, whereas the calculation is for its best site. The 12 chances that H₂ or CH₄ reacts at a collision with a metal were 1.6 decades off, too high in 12, which passes (rev-vdW-DF2 was 1.0 decades off, too high in 10, and passes). The 43 full layers' densities were 27% off, which misses. On metals the outcome was right for 42 of 43 molecules that react on heating, and 18 of 27 that leave whole, which misses. Another 5 of its slowest cases hadn't ended. No rate was checked for a precursor of Mo, Ru or Hf, on a native oxide, or for any precursor on a layer.", "In r²SCAN+rVV10, 39 bound states moved by 0.02 eV on average (1% of the binding), and by 0.2 eV at most. The tops of 34 fastest reactions moved by 0.11 eV (11% of the barrier): four were lower by 0.1 to 0.5 eV, and three were higher, the worst by 0.8 and 1.2 eV. Once a slower reaction's top fell by 0.5 eV, which made it the fastest. Both searches share their potentials and their rules for sites, so they can miss the same path.", "Outside the rates, energies are electronic ones, extrapolated to no smearing, with no zero-point, thermal or entropy terms and no spin–orbit coupling. They hold for this slab and coverage, and the slab's size wasn't varied for this case.", "The face is one ideal slab, without steps, defects or impurities other than any that its description names, and it carries one such molecule in each cell.", "These are calculated steps on ideal slabs, and no forecast of whether or where a film grows, even where the methods agree. A rule that we built on such steps called 22 of 50 published cases of selective deposition rightly (44%), where always saying “no selectivity” gets 25.", "The TaN(100) slab isn't in its lowest form. The values here count from the slab as it was prepared, unless they say otherwise. We didn't test whether a state has taken a lower form.", "Our TaN(100) has only three planes, which may be too few. "], "doubts": ["Real cubic TaN has vacancies. This perfect, thin slab distorts, which lifts one top N in four and lowers the energy by about 0.17 eV for each top Ta. That pattern is this cell's, not a measured one, and an adsorbate can change it.", "Some of these results are doubtful; see the notes after them."], "binding": {"value": {"quantity": "adsorption energy, which is negative where it binds. With its sign turned it's the barrier to desorption, if none lies in the way of adsorption", "eV": {"r²SCAN+rVV10": -3.68, "optB88-vdW": -3.31, "rev-vdW-DF2": -3.13, "RPBE": -1.17}, "agreement": "The slab's 3 methods with dispersion agree on the sign, and span 0.55 eV, or 15% of r²SCAN+rVV10's value. RPBE, without dispersion, has the same sign as r²SCAN+rVV10."}, "relaxed_poses_above_the_lowest_in_r²SCAN+rVV10_eV": "0.00, 0.02, 0.02, 0.29, 0.32, 0.36. These are the relaxations' own energies, before any search for a lower magnetic state.", "held_by": "3 bonds between its Cl and the face's Ta and 1 bond between its Hf and the face's N", "shortest_distances_Å": {"its Cl to the face's Ta": 2.49, "its Hf to the face's N": 2.31}, "its_most_stretched_bond": "Hf–Cl, by 19%", "states": {"the surface alone": {"bonded_neighbours_Å": {"Ta69": "N53 2.12, N81 2.15, N84 2.19, N85 2.20, N88 2.38", "Ta70": "N54 2.12, N81 2.15, N82 2.19, N85 2.20, N86 2.38"}, "bader_charges_e": {"Ta69": 1.82, "Ta70": 1.83}, "moments_muB": {"cell": 0.01, "Ta69": -0.04, "Ta70": -0.02}, "work_function_eV": 3.34, "d_band_centres_from_the_fermi_level_eV": {"Ta69": -0.01, "Ta70": -0.02}, "dipole_e_Å": 0.37}, "the free molecule": {"bonded_neighbours_Å": {"Cl110": "Hf97 2.33"}, "bader_charges_e": {"Hf97": 2.33, "Cl110": -0.63}, "homo_lumo_gap_eV": {"r²SCAN+rVV10": 4.69}}, "the bound molecule": {"bonded_neighbours_Å": {"Ta69": "N53 2.23, N84 2.23, N85 2.25, N81 2.26, N88 2.28, Cl110 2.49", "Ta70": "N81 2.20, N85 2.22, N82 2.26, N86 2.29, N54 2.41", "Hf97": "N81 2.31, C101 2.49, C102 2.49, C100 2.50, C99 2.50, C98 2.50, Cl110 2.54, Cl109 2.57, Cl108 2.77", "Cl110": "Ta69 2.49, Hf97 2.54"}, "bader_charges_e": {"Ta69": 1.9, "Ta70": 1.52, "Hf97": 1.9, "Cl110": -0.68, "sum over the atoms from the gas": -0.69}, "moments_muB": {"cell": -0.52, "Ta69": 0.0, "Ta70": 0.0, "Hf97": 0.0, "Cl110": 0.0}, "work_function_eV": 3.56, "dipole_e_Å": 0.05}}, "vibrations": {"method": "r²SCAN+rVV10, harmonic, with imaginary wavenumbers written as negative", "moving_atoms": "C5H5Cl3HfN", "zero_point_energy_less_the_reactants_eV": 0.04, "wavenumbers_per_cm": [3240, 3232, 3227, 3214, 3212, 1470, 1458, 1395, 1389, 1285, 1145, 1085, 1084, 1039, 1026, 913, 905, 860, 856, 829, 818, 806, 619, 614, 521, 503, 468, 302, 285, 280, 265, 261, 248, 242, 226, 175, 169, 135, 132, 118, 86, 79, 58, 48, 45]}, "positions_Å": "N53 7.77 4.56 8.10; N54 7.70 7.89 8.04; Ta65 4.71 4.59 10.32; Ta66 4.64 7.85 10.27; Ta69 7.75 4.71 10.33; Ta70 7.74 7.64 10.43; N81 6.09 6.20 10.67; N82 6.26 9.33 10.50; N84 6.26 3.05 10.47; N85 9.43 6.20 10.37; N86 9.31 9.30 10.39; N88 9.34 3.07 10.32; Hf97 6.58 6.60 12.89; C98 7.42 6.54 15.24; C99 8.51 6.96 14.44; C100 8.20 8.22 13.88; C101 6.91 8.58 14.35; C102 6.44 7.54 15.19; H103 7.36 5.60 15.78; H104 9.41 6.40 14.25; H105 8.85 8.84 13.28; H106 6.37 9.48 14.10; H107 5.47 7.51 15.68; Cl108 4.65 4.61 12.83; Cl109 4.38 7.93 12.75; Cl110 7.94 4.46 12.79"}, "notes_on_the_binding": ["In optB88-vdW the atoms' moments differ much from r²SCAN+rVV10's in the surface alone and the bound molecule.", "In rev-vdW-DF2 the atoms' moments differ much from r²SCAN+rVV10's in the surface alone and the bound molecule.", "In RPBE the atoms' moments differ much from r²SCAN+rVV10's in the surface alone and the bound molecule."], "reactions": [{"sort": "scission of one of its C–H bonds on the face's metal atoms", "equation": "HfCpCl₃ → C₅H₄Cl₃Hf* + H*, by C–H scission, on the face's metal atoms", "reacting_bonds": {"where_the_path's_search_began": "at a C bonded to two C, one H and one Hf, with the molecule's H brought to a Ta atom bonded to five N, and its C to a Ta atom bonded to five N", "bonds_to_break": ["C100–H105"], "pairs_that_the_search_drew_together": ["H105–Ta74", "C100–Ta70"]}, "outcome": "One saddle was found on the path.", "doubts": ["Some of these results are doubtful; see the notes after them."], "values": [{"quantity": "barrier, from the bound molecule to the highest saddle", "eV": {"r²SCAN+rVV10": 1.18, "optB88-vdW": 1.19, "rev-vdW-DF2": 1.12, "RPBE": 1.56}, "agreement": "The slab's 3 methods with dispersion span 0.07 eV, or 6% of r²SCAN+rVV10's value."}, {"quantity": "energy of the highest saddle, from the reactants apart", "eV": {"r²SCAN+rVV10": -2.5, "optB88-vdW": -2.12, "rev-vdW-DF2": -2.01, "RPBE": 0.39}, "agreement": "The slab's 3 methods with dispersion agree on the sign, and span 0.49 eV, or 20% of r²SCAN+rVV10's value. RPBE, without dispersion, has the opposite sign to r²SCAN+rVV10."}, {"quantity": "reaction energy with all the products on the surface, from the reactants apart", "eV": {"r²SCAN+rVV10": -4.16, "optB88-vdW": -3.67, "rev-vdW-DF2": -3.48, "RPBE": -1.15}, "agreement": "The slab's 3 methods with dispersion agree on the sign, and span 0.68 eV, or 16% of r²SCAN+rVV10's value. RPBE, without dispersion, has the same sign as r²SCAN+rVV10."}], "notes": ["In optB88-vdW the atoms' moments differ much from r²SCAN+rVV10's in the surface before the step, the path's start, the saddle and the path's end.", "In rev-vdW-DF2 the atoms' moments differ much from r²SCAN+rVV10's in the surface before the step, the path's start, the saddle and the path's end.", "In RPBE the atoms' moments differ much from r²SCAN+rVV10's in the surface before the step, the path's start, the saddle and the path's end."], "states": [{"state": "the path's start", "is": "a minimum", "energy_eV": -3.68, "lengths_Å": {"C100–H105": 1.08, "H105–Ta74": 3.84, "C100–Ta70": 3.53}, "bonded_neighbours_Å": {"Ta70": "N81 2.20, N85 2.22, N82 2.26, N86 2.29, N54 2.41", "Ta74": "N58 2.12, N90 2.16, N89 2.20, N86 2.22, N85 2.27", "C100": "H105 1.08, C99 1.42, C101 1.42, Hf97 2.50", "H105": "C100 1.08"}, "bader_charges_e": {"Ta70": 1.52, "Ta74": 1.85, "C100": -0.16, "H105": 0.05, "sum over the atoms from the gas": -0.69}, "moments_muB": {"cell": -0.52, "Ta70": 0.0, "Ta74": 0.04, "C100": 0.0, "H105": 0.0}, "work_function_eV": 3.56, "dipole_e_Å": 0.05, "other_bonds_since_the_reactants": "Ta65–Cl108, Ta66–Cl109, Ta69–Cl110 and N81–Hf97 formed"}, {"state": "the saddle", "is": "a saddle", "energy_eV": -2.5, "lengths_Å": {"C100–H105": 1.4, "H105–Ta74": 2.13, "C100–Ta70": 2.34}, "imaginary_wavenumber_per_cm": 1261, "bonded_neighbours_Å": {"Ta70": "N86 2.20, N85 2.20, N81 2.28, N82 2.34, N54 2.35, C100 2.34", "Ta74": "H105 2.13, N90 2.14, N89 2.21, N86 2.28, N58 2.29, N85 2.29", "C100": "H105 1.40, C99 1.45, C101 1.46, Ta70 2.34, Hf97 2.35", "H105": "C100 1.40, Ta74 2.13"}, "bader_charges_e": {"Ta70": 1.8, "Ta74": 1.76, "C100": -0.49, "H105": -0.11, "sum over the atoms from the gas": -1.0}, "moments_muB": {"cell": 1.19, "Ta70": 0.01, "Ta74": 0.01, "C100": 0.0, "H105": 0.01}, "work_function_eV": 3.48, "dipole_e_Å": 0.1, "other_bonds_since_the_reactants": "Ta65–Cl108, Ta66–Cl109, Ta69–Cl110 and N81–Hf97 formed"}, {"state": "the path's end", "is": "a minimum", "energy_eV": -4.16, "lengths_Å": {"C100–H105": 3.01, "H105–Ta74": 1.77, "C100–Ta70": 2.19}, "bonded_neighbours_Å": {"Ta70": "N86 2.10, N82 2.25, N85 2.26, N81 2.38, N54 2.41, C100 2.19", "Ta74": "H105 1.77, N89 2.17, N90 2.18, N85 2.23, N86 2.31, N58 2.39", "H105": "Ta74 1.77"}, "bader_charges_e": {"Ta70": 1.95, "Ta74": 1.96, "C100": -0.54, "H105": -0.46, "sum over the atoms from the gas": -1.31}, "moments_muB": {"cell": 0.31, "Ta70": 0.0, "Ta74": 0.0, "C100": 0.0, "H105": 0.0}, "work_function_eV": 3.51, "dipole_e_Å": 0.11, "other_bonds_since_the_reactants": "Ta65–Cl108, Ta66–Cl109, Ta69–Cl110 and N81–Hf97 formed"}], "vibrations_at_its_top": {"method": "r²SCAN+rVV10, harmonic, with imaginary wavenumbers written as negative", "moving_atoms": "C5H5Cl3HfNTa", "zero_point_energy_less_the_reactants_eV": -0.17, "wavenumbers_per_cm": [3235, 3219, 3206, 3199, 1447, 1423, 1365, 1296, 1194, 1119, 1100, 1075, 1045, 1003, 925, 908, 879, 857, 833, 820, 801, 618, 595, 569, 457, 429, 378, 299, 261, 252, 247, 242, 236, 223, 209, 193, 183, 166, 149, 148, 135, 130, 124, 118, 87, 63, 59, -1262]}, "positions_Å": {"the saddle": "N54 7.63 7.86 8.04; N58 10.98 7.60 8.11; Ta65 4.66 4.58 10.31; Ta66 4.61 7.90 10.28; Ta69 7.76 4.62 10.33; Ta70 7.90 7.68 10.37; Ta74 10.93 7.86 10.38; N81 6.15 6.24 10.66; N82 6.25 9.33 10.46; N85 9.45 6.11 10.38; N86 9.26 9.41 10.31; N89 12.39 6.21 10.58; N90 12.44 9.32 10.82; Hf97 6.51 6.40 12.76; C98 7.97 6.94 14.82; C99 8.73 6.75 13.65; C100 8.42 7.76 12.65; C101 7.43 8.58 13.32; C102 7.15 8.07 14.62; H103 8.01 6.34 15.71; H104 9.48 5.99 13.51; H105 9.68 8.03 12.10; H106 6.90 9.41 12.87; H107 6.44 8.48 15.32; Cl108 4.56 4.60 12.85; Cl109 4.41 7.91 12.80; Cl110 7.76 4.18 12.80", "the path's end": "N54 7.69 7.81 8.03; N58 10.94 7.57 8.05; Ta65 4.65 4.55 10.31; Ta66 4.61 7.85 10.29; Ta69 7.89 4.61 10.34; Ta70 7.93 7.83 10.43; Ta74 10.98 7.79 10.43; N81 6.22 6.20 10.72; N82 6.26 9.34 10.51; N85 9.46 6.17 10.53; N86 9.33 9.40 10.37; N89 12.43 6.18 10.57; N90 12.52 9.33 10.65; Hf97 6.32 6.29 12.79; C98 7.89 6.94 14.74; C99 8.56 6.94 13.49; C100 7.99 7.92 12.62; C101 6.97 8.55 13.41; C102 6.90 7.94 14.69; H103 8.11 6.29 15.57; H104 9.37 6.29 13.21; H105 10.96 7.94 12.20; H106 6.32 9.33 13.07; H107 6.21 8.19 15.48; Cl108 4.49 4.45 12.86; Cl109 4.17 7.74 12.79; Cl110 7.77 4.19 12.83"}, "notes_on_the_results": {"doubts": ["The single point of the surface before the step has a force of 0.10 eV/Å, where the run that made its structure had 0.03. That run had no spin, and the single point has moments.", "The program warned of the electronic state or energy of the path's start (changed order).", "The single point of the path's end has a force of 0.18 eV/Å, where the run that made its structure had 0.02. That run had no spin, and the single point has moments."]}}, {"sort": "scission of its Hf–Cl bond", "equation": "HfCpCl₃ → Hf(C₅H₅)Cl₂* + Cl*", "reacting_bonds": {"where_the_path's_search_began": "with only the ligand brought to a Ta atom bonded to five N", "bonds_to_break": ["Hf97–Cl109"], "pairs_that_the_search_drew_together": ["Cl109–Ta66"]}, "outcome": "One saddle was found on the path. The product has a lower form, which a learned potential found and DFT relaxed, and the way to it wasn't calculated. The reaction energy is that form's.", "doubts": ["Some of these results are doubtful; see the notes after them."], "values": [{"quantity": "barrier, from the bound molecule to the highest saddle", "eV": {"optB88-vdW": 0.95, "rev-vdW-DF2": 0.96, "RPBE": 0.88}}, {"quantity": "energy of the highest saddle, from the reactants apart", "eV": {"optB88-vdW": -2.37, "rev-vdW-DF2": -2.17, "RPBE": -0.29}}, {"quantity": "reaction energy with all the products on the surface, from the reactants apart", "eV": {"r²SCAN+rVV10": -3.39, "optB88-vdW": -3.07, "rev-vdW-DF2": -2.98, "RPBE": -0.89}, "agreement": "The slab's 3 methods with dispersion agree on the sign, and span 0.41 eV, or 12% of r²SCAN+rVV10's value. RPBE, without dispersion, has the same sign as r²SCAN+rVV10."}], "notes": ["In optB88-vdW the atoms' moments differ much from r²SCAN+rVV10's in the surface before the step, the path's start, the saddle, the path's end and the settled product.", "In rev-vdW-DF2 the atoms' moments differ much from r²SCAN+rVV10's in the surface before the step, the path's start, the saddle, the path's end and the settled product.", "In RPBE the atoms' moments differ much from r²SCAN+rVV10's in the surface before the step, the path's start, the saddle, the path's end and the settled product."], "states": [{"state": "the saddle", "is": "a saddle", "lengths_Å": {"Hf97–Cl109": 3.71, "Cl109–Ta66": 2.83}, "imaginary_wavenumber_per_cm": 57, "bonded_neighbours_Å": {"Ta66": "N50 2.18, N81 2.22, N82 2.23, N94 2.25, N93 2.29, Cl109 2.83", "Hf97": "N81 2.00, Cl110 2.42, Cl108 2.43, C98 2.45, C102 2.47, C99 2.48, C101 2.50, C100 2.50", "Cl109": "Ta78 2.78, Ta66 2.83"}, "bader_charges_e": {"Ta66": 1.85, "Hf97": 2.19, "Cl109": -0.73, "sum over the atoms from the gas": -0.44}, "moments_muB": {"cell": -0.42, "Ta66": -0.01, "Hf97": 0.0, "Cl109": 0.0}, "work_function_eV": 3.1, "other_bonds_since_the_reactants": "Ta65–Cl108, Ta69–Cl110, Ta78–Cl109 and N81–Hf97 formed"}, {"state": "the settled product", "bonded_neighbours_Å": {"Ta66": "N94 2.13, N93 2.14, N50 2.19, N82 2.24, N81 2.34", "Hf97": "N81 2.25, C102 2.45, C101 2.45, C98 2.47, C100 2.47, C99 2.49, Cl110 2.54, Cl108 2.56", "Cl109": "Ta78 2.41"}, "bader_charges_e": {"Ta66": 1.7, "Hf97": 1.85, "Cl109": -0.68}, "moments_muB": {"cell": 0.86, "Ta66": -0.07, "Hf97": 0.03, "Cl109": 0.0}, "work_function_eV": 3.72, "dipole_e_Å": -0.01}], "notes_on_the_results": {"doubts": ["The single point of the surface before the step has a force of 0.10 eV/Å, where the run that made its structure had 0.03. That run had no spin, and the single point has moments.", "The single point of the path's start has a force of 0.10 eV/Å, where the run that made its structure had 0.02. That run had no spin, and the single point has moments.", "The single point of the saddle has a force of 0.12 eV/Å, where the run that made its structure had 0.01. That run had no spin, and the single point has moments.", "The single point of the path's end has a force of 0.18 eV/Å, where the run that made its structure had 0.02. That run had no spin, and the single point has moments.", "The single point of the settled product has a force of 0.16 eV/Å, where the run that made its structure had 0.02. That run had no spin, and the single point has moments."]}}, {"sort": "scission of one of its C–H bonds at the face's N", "equation": "HfCpCl₃ → C₅H₄Cl₃Hf* + H*, by C–H scission, with the H going to the face's N", "reacting_bonds": {"where_the_path's_search_began": "at a C bonded to two C, one H and one Hf, with the molecule's H brought to an N atom bonded to five Ta, and its C to a Ta atom bonded to five N", "bonds_to_form": ["H106–N86"], "bonds_to_break": ["C101–H106"], "pairs_that_the_search_drew_together": ["C101–Ta70"]}, "outcome": "One saddle was found on the path. The product has a lower form, which a learned potential found and DFT relaxed, and the way to it wasn't calculated. The reaction energy is that form's.", "doubts": ["Some of these results are doubtful; see the notes after them."], "values": [{"quantity": "barrier, from the bound molecule to the highest saddle", "eV": {"optB88-vdW": 1.4, "rev-vdW-DF2": 1.3, "RPBE": 1.66}}, {"quantity": "energy of the highest saddle, from the reactants apart", "eV": {"optB88-vdW": -1.91, "rev-vdW-DF2": -1.83, "RPBE": 0.49}}, {"quantity": "reaction energy with all the products on the surface, from the reactants apart", "eV": {"r²SCAN+rVV10": -3.13, "optB88-vdW": -2.62, "rev-vdW-DF2": -2.55, "RPBE": -0.2}, "agreement": "The slab's 3 methods with dispersion agree on the sign, and span 0.58 eV, or 19% of r²SCAN+rVV10's value. RPBE, without dispersion, has the same sign as r²SCAN+rVV10."}], "notes": ["In optB88-vdW the atoms' moments differ much from r²SCAN+rVV10's in the surface before the step, the path's start, the saddle, the path's end and the settled product.", "In rev-vdW-DF2 the atoms' moments differ much from r²SCAN+rVV10's in the surface before the step, the path's start, the saddle, the path's end and the settled product.", "In RPBE the atoms' moments differ much from r²SCAN+rVV10's in the surface before the step, the path's start, the saddle, the path's end and the settled product."], "states": [{"state": "the saddle", "is": "a saddle", "lengths_Å": {"H106–N86": 1.27, "C101–H106": 1.48}, "angles_deg": {"C101–H106–N86": 164}, "imaginary_wavenumber_per_cm": 1313, "bonded_neighbours_Å": {"Ta70": "N81 2.12, N54 2.18, N85 2.22, N82 2.23, N86 2.38, H106 2.15, C101 2.40", "N86": "H106 1.27, Ta75 2.22, Ta74 2.26, Ta43 2.36, Ta70 2.38, Ta71 2.43", "C101": "C100 1.43, C102 1.43, Ta70 2.40, Hf97 2.53", "H106": "N86 1.27, Ta70 2.15"}, "bader_charges_e": {"Ta70": 1.86, "N86": -1.73, "C101": -0.52, "H106": 0.37, "sum over the atoms from the gas": -0.48}, "moments_muB": {"cell": -0.52, "Ta70": 0.0, "N86": 0.0, "C101": 0.0, "H106": 0.0}, "work_function_eV": 3.17, "dipole_e_Å": 0.44, "other_bonds_since_the_reactants": "Ta65–Cl108, Ta66–Cl109, Ta69–Cl110 and N81–Hf97 formed"}, {"state": "the settled product", "bonded_neighbours_Å": {"Ta70": "C101 2.20, N82 2.25, N86 2.28, N85 2.30, N81 2.40, N54 2.47", "N86": "H106 1.03, Ta75 2.14, Ta74 2.27, Ta71 2.27, Ta70 2.28", "H106": "N86 1.03"}, "bader_charges_e": {"Ta70": 1.7, "N86": -1.51, "C101": -0.56, "H106": 0.36}, "moments_muB": {"cell": 0.59, "Ta70": 0.01, "N86": 0.0, "C101": 0.0, "H106": 0.0}, "work_function_eV": 3.27, "dipole_e_Å": 0.37}], "notes_on_the_results": {"doubts": ["The single point of the surface before the step has a force of 0.10 eV/Å, where the run that made its structure had 0.03. That run had no spin, and the single point has moments.", "The single point of the saddle has a force of 0.12 eV/Å, where the run that made its structure had 0.02. That run had no spin, and the single point has moments.", "The single point of the path's end has a force of 0.10 eV/Å, where the run that made its structure had 0.02. That run had no spin, and the single point has moments.", "The single point of the settled product has a force of 0.18 eV/Å, where the run that made its structure had 0.03. That run had no spin, and the single point has moments."]}}], "other_sorts_that_were_searched": [{"sort": "scission of its Hf–C₅H₅ bond", "equation": "HfCpCl₃ → HfCl₃* + C₅H₅*", "outcome": "The potential ranked it behind those above, so DFT didn't follow it."}], "rates": {"about": "Rates are by transition-state theory, from each named method's energies on r²SCAN+rVV10's structures, with a value for each temperature. The spread is the range of the methods' logarithms. rev-vdW-DF2 and optB88-vdW are close kin, so their agreement shows little. Gases are ideal, with their translation, rigid rotation, symmetry number and spin. Calculated vibrations are r²SCAN+rVV10's harmonic ones, of the whole molecule and of the surface's light atoms that it engages. A small imaginary one counts as real, and any under 50 cm⁻¹ is raised to that. Estimated vibrations come from a rule of ours, which turns a gas's rigid motions into soft vibrations and is fitted to calculated ones, so their prefactors are only typical ones. On 919 calculated states, most of them outside that fit, it misses the free energy's thermal part by 12% on average (about 13-fold in a rate at 280 °C), and by far more with bulky ligands, so it's shifted to match a like calculated state where there is one. Every site is taken to cover 0.2 nm², to match the calculated one, to ignore its neighbours and to trap each molecule that strikes it while it's empty. Desorption follows from that by detailed balance. “At once” marks a constant over kT/h, about 10¹³ s⁻¹, where this theory fails and no spread is given. A reaction's rate is how fast an unreacted site is converted for good, if that were its only reaction. A product can fall back until its by-product leaves, or until a further step uses it up, which is assumed to take a second. Only the time that a site spends unreacted is counted, so a rate can exceed that step's. An H atom that splits off an arriving molecule on a metal is assumed not to return. The rate includes the wait for a molecule, so it can't exceed the collisions, and methods that all reach that limit may still differ on the barrier. Tunnelling, other conformers and a weakly bound molecule's free gliding are left out, so the spread isn't the whole error. These are single steps on an ideal face, and not rates of growth.", "celsius": [150, 250, 350, 450], "gas_pressure_Pa": 10, "log10_collisions_with_a_site_per_second": [4.1, 4.1, 4.1, 4.0], "the_whole_molecule": {"vibrations": "calculated", "entropy_of_adsorption_J_per_mol_K_at_250_C_and_1_bar": -220, "desorption": {"log10_prefactor_per_second_at_250_C": 19.4, "log10_rate_constant_per_second": {"r²SCAN+rVV10": [-23.1, -15.0, -9.5, -5.5], "rev-vdW-DF2": [-16.7, -9.8, -5.1, -1.7], "optB88-vdW": [-18.8, -11.5, -6.6, -3.0], "spread": [6.4, 5.2, 4.4, 3.8]}}, "log10_share_of_sites_taken_if_it_did_not_react": {"r²SCAN+rVV10": [0.0, 0.0, 0.0, 0.0], "rev-vdW-DF2": [0.0, 0.0, 0.0, 0.0], "optB88-vdW": [0.0, 0.0, 0.0, 0.0], "spread": [0.0, 0.0, 0.0, 0.0]}}, "reactions": [{"equation": "HfCpCl₃ → C₅H₄Cl₃Hf* + H*, by C–H scission, on the face's metal atoms", "vibrations": "calculated and estimated", "over_its_transition_state_from_the_bound_molecule": {"log10_prefactor_per_second_at_250_C": 12.5, "log10_rate_constant_per_second": {"r²SCAN+rVV10": [2.8, 4.4, 5.5], "rev-vdW-DF2": [1.2, 3.4, 4.9, 5.9], "optB88-vdW": [0.3, 2.7, 4.2, 5.4]}}, "log10_reverse_rate_constant_per_second": {"r²SCAN+rVV10": [-6.7, -3.2, -0.8, 1.0], "rev-vdW-DF2": [-4.3, -1.2, 0.9], "optB88-vdW": [-5.4, -2.1, 0.1, 1.7]}, "log10_chance_that_a_colliding_molecule_reacts_before_it_leaves": {"r²SCAN+rVV10": [0.0, 0.0, 0.0, 0.0], "rev-vdW-DF2": [0.0, 0.0, 0.0, 0.0], "optB88-vdW": [0.0, 0.0, 0.0, 0.0], "spread": [0.0, 0.0, 0.0, 0.0]}, "log10_rate_per_site_per_second_if_it_were_the_only_reaction": {"r²SCAN+rVV10": [2.8, 3.9, 4.0], "rev-vdW-DF2": [1.2, 3.3, 4.0, 4.0], "optB88-vdW": [0.3, 2.6, 4.0]}}, {"equation": "HfCpCl₃ → Hf(C₅H₅)Cl₂* + Cl*", "note": "By r²SCAN+rVV10 at 150 °C its product mostly falls back, so its rate rests on the assumed further step, and would be higher if that is quicker.", "vibrations": "calculated", "over_its_transition_state_from_the_bound_molecule": {"log10_prefactor_per_second_at_250_C": 13.3, "log10_rate_constant_per_second": {"rev-vdW-DF2": [2.0, 4.1, 5.6, 6.7], "optB88-vdW": [2.1, 4.3, 5.7, 6.8]}}, "log10_rate_per_site_per_second_if_it_were_the_only_reaction": {"r²SCAN+rVV10": [-2.5, -1.9, -1.5, -1.2], "rev-vdW-DF2": [-1.0, -0.4, -0.3], "optB88-vdW": [-2.0, -1.4, -1.1, -0.8]}}, {"equation": "HfCpCl₃ → C₅H₄Cl₃Hf* + H*, by C–H scission, with the H going to the face's N", "note": "By r²SCAN+rVV10 at 150 °C its product mostly falls back, so its rate rests on the assumed further step, and would be higher if that is quicker.", "vibrations": "calculated and estimated", "over_its_transition_state_from_the_bound_molecule": {"log10_prefactor_per_second_at_250_C": 12.3, "log10_rate_constant_per_second": {"rev-vdW-DF2": [-1.6, 1.0, 2.8, 4.2], "optB88-vdW": [-2.8, 0.1, 2.0, 3.5]}}, "log10_rate_per_site_per_second_if_it_were_the_only_reaction": {"r²SCAN+rVV10": [-5.6, -4.4, -3.6, -3.0], "rev-vdW-DF2": [-6.0, -4.8, -3.9, -3.2], "optB88-vdW": [-7.4, -4.8, -4.0]}}]}, "notes_on_the_results": {"doubts": ["The single point of the surface alone has a force of 0.10 eV/Å, where the run that made its structure had 0.03. That run had no spin, and the single point has moments.", "The program warned of the electronic state or energy of the bound molecule (changed order)."]}, "run_times": ["placing of the adsorbate's starts, by geometry alone: 4 s on 4 vCPUs (Intel Xeon).", "relaxations with a learned potential, and not DFT, 2 runs (110 atoms): 2 to 33 s each on one shared H100.", "anneals by molecular dynamics, and relaxations with a learned potential, and not DFT, 4 runs (110 atoms): 33 to 69 s each on one shared H100.", "search for poses with the learned potential PET-MAD-S 1.6.0 and D3 (110 atoms): 1,060 s on 16 vCPUs (AMD EPYC).", "r²SCAN+rVV10 relaxation, with the learned potential PET-MAD choosing the steps, 9 runs (96 to 110 atoms): 373 to 4,753 s each on 16 vCPUs (AMD EPYC, Intel Xeon).", "r²SCAN+rVV10 single point, with a search for lower electronic states, 13 runs (96 to 110 atoms): 3,168 to 15,902 s each on 32 vCPUs (AMD EPYC, Intel Xeon).", "r²SCAN+rVV10 relaxation of a molecule in the DFT code, with the learned potential PET-MAD choosing the steps (14 atoms): 46 s on 8 vCPUs (AMD EPYC).", "r²SCAN+rVV10 single point of a molecule in the DFT code, with a search for lower electronic states (14 atoms): 61 s on 8 vCPUs (AMD EPYC).", "search for the step's paths with the learned potential PET-MAD and D3(BJ), 4 runs (110 atoms): 1,520 to 5,095 s each on 32 vCPUs (AMD EPYC).", "r²SCAN+rVV10 search for saddles and their ends in the DFT code, with the learned potential PET-MAD choosing the steps, 3 runs (110 atoms): 4,068 to 15,338 s each on 32 vCPUs (AMD EPYC, Intel Xeon).", "rev-vdW-DF2 single point, with a search for lower electronic states, 9 runs (96 to 110 atoms): 377 to 648 s each on 32 vCPUs (AMD EPYC, Intel Xeon).", "optB88-vdW single point, with a search for lower electronic states, 9 runs (96 to 110 atoms): 394 to 2,231 s each on 32 vCPUs (AMD EPYC, Intel Xeon).", "RPBE single point, with a search for lower electronic states, 9 runs (96 to 110 atoms): 364 to 1,734 s each on 32 vCPUs (AMD EPYC, Intel Xeon).", "rev-vdW-DF2 single point of a molecule in the DFT code, with a search for lower electronic states (14 atoms): 72 s on 8 vCPUs (Intel Xeon).", "optB88-vdW single point of a molecule in the DFT code, with a search for lower electronic states (14 atoms): 49 s on 8 vCPUs (Intel Xeon).", "RPBE single point of a molecule in the DFT code, with a search for lower electronic states (14 atoms): 40 s on 8 vCPUs (Intel Xeon).", "rev-vdW-DF2 single points on 3 structures in the DFT code, with a search for lower electronic states (110 atoms): 2,369 s on 32 vCPUs (Intel Xeon).", "optB88-vdW single points on 3 structures in the DFT code, with a search for lower electronic states (110 atoms): 1,393 s on 32 vCPUs (AMD EPYC).", "RPBE single points on 3 structures in the DFT code, with a search for lower electronic states (110 atoms): 3,857 s on 32 vCPUs (Intel Xeon).", "r²SCAN+rVV10 force constants by finite differences in the DFT code, 30 runs (96 to 110 atoms): 1,067 to 7,598 s each on 16 vCPUs (AMD EPYC, Intel Xeon).", "r²SCAN+rVV10 force constants by finite differences in the DFT code (14 atoms): 1,168 s on 8 vCPUs (Intel Xeon)."]}